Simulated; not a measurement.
{"material": "amorphous SiO₂/largely crystalline HfO₂ with an oxide layer of 75% Y and 25% Nb", "family": "dipole layers between amorphous silica and largely crystalline hafnia", "design": {"dopant": "Nb", "codopant": "Y", "share": 75}, "added_cations_1e14_per_cm2": {"Nb": 1.81, "Y": 5.44}, "method": "Learned potentials made this structure. NEP89 quenched the two films, and PET-MAD relaxed them, and then, with every mass set to 25 u, melted the middle of the stack at 5000 K, held it at 3200 K for 4.5 ps, cooled it to 1400 K in 9 ps and then to 100 K, and relaxed it. r²SCAN at 500 eV (PAW, Γ point, dipole correction) then relaxed it for up to 12 steps, towards 0.12 eV/Å. Atoms tagged 0 stayed where the potentials put them, and those tagged 2 moved as one body. The undoped stacks' and crystalline oxides' values were calculated beforehand in the DFT code, with the same PAW files. A threshold shift is the vacuum step of a blank, which is the same stack with a layer of HfO₂, less this stack's.", "check_against_measurements": "This method missed its check: for six elements, differences between mean shifts were 0.32 V off, where 0.25 was allowed and predicting no change gives 0.44. That supports a large change's direction, and not its size. The other quantities are unchecked. No measured shift was compared for Nb. Measured with Y alone, in other stacks: −0.14 V for 0.1 nm of its oxide, and −0.22 V for 0.7 nm (Zheng et al., IEEE Transactions on Electron Devices, 2022).", "limits": "There is no silicon channel, gate metal or fixed charge, and the layer was put at the interface by hand. The potentials have no explicit long-range electrostatics. PET-MAD's energies favour large dipoles more than r²SCAN's do, so it probably exaggerates differences between layers. The slab's free faces can set its gap. The melt's height is fixed by an assumed volume for each oxide, which the added thickness mostly repeats.", "note": "This is one small glass. Its step scatters from glass to glass by 0.6 to 1.2 V, depending on the layer, so only the mean of many is a prediction. A state's shares are as the DFT code divides it among the atoms, and another division would give other shares.", "zero_of_the_shifts": "The blank only adds HfO₂ to HfO₂, which should shift nothing, yet its vacuum step lies 0.26 ± 0.05 V from that of the stack with no layer, for an unknown cause. So the zero of these shifts is unsure by about that much, and those from the blank were mostly more negative than the measured ones.", "threshold_shift_of_all_cells_V": {"mean": -0.374, "standard_error": 0.071, "cells": 128, "mean_from_the_stack_with_no_layer": -0.109}, "r2SCAN": {"vacuum_step_hafnia_less_silica_eV": -0.187, "slab_gap_eV": 3.241, "highest_filled_state_shares": {"Si": 0.0, "O": 0.95, "Hf": 0.05, "Y": 0.0, "Nb": 0.0}, "lowest_empty_state_shares": {"Si": 0.01, "O": 0.32, "Hf": 0.03, "Y": 0.02, "Nb": 0.62}, "threshold_shift_V": -1.209, "largest_force_left_eV_per_angstrom": 0.052, "dopants": {"Nb": {"effective_coordination_number": 4.24, "oxygen_bond_angstrom": 1.89, "share_of_its_oxygens_on_Si": 0.33, "share_of_its_oxygens_on_Hf": 0.44}, "Y": {"effective_coordination_number": 5.09, "oxygen_bond_angstrom": 2.242, "share_of_its_oxygens_on_Si": 0.42, "share_of_its_oxygens_on_Hf": 0.5}}, "Si_O_Si_bridges": 43, "oxygens_on_one_Si": 10, "O_O_bonds": 0}, "structure_from_the_learned_potentials": {"cell_angstrom": [10.5, 10.5, 29.0], "elements": "Si O O Si O O O O O O O O O O Si O O O O Si O Si O Si O O O Si O O Si O Si Si O O O O O Si O O Si Si Si Si Si O O O O O O Si Si O O O Si Si Si Si O O O O O O Si Si O O O O Hf O O Hf Hf O O Hf O O O O O Hf Hf O O Hf Hf O O Hf O O O O O Hf O O O Hf Hf Hf O O Hf O O O Hf O O O O O O O O Hf O Hf Hf Hf Hf O O O O O O O O Hf Hf Hf Hf O O O O Y Y Y O Nb O O O O O O O O O Y O O Y O Y Nb", "tags": "1001111100110100100000001010110110011001000101000001100100111100111110012212212222211111122211212111212122211212122211221122112121112212122211111111111111111111111111", "positions_angstrom": [[5.836, 5.405, 9.783], [6.033, 1.217, 6.214], [3.886, 8.082, 8.53], [4.421, 5.168, 12.288], [0.229, 2.904, 11.313], [1.172, 6.078, 11.724], [10.132, 0.898, 9.468], [6.544, 4.148, 10.647], [4.447, 2.524, 7.941], [1.002, 2.716, 5.178], [5.912, 5.257, 12.897], [7.782, 3.658, 13.396], [8.086, 0.843, 7.9], [1.464, 7.713, 9.661], [3.244, 1.565, 8.471], [6.092, 9.52, 7.746], [3.828, 3.632, 12.401], [9.304, 9.105, 7.949], [6.905, 5.936, 5.943], [1.547, 9.244, 5.781], [5.449, 5.414, 8.193], [9.769, 4.477, 8.41], [0.288, 3.91, 7.31], [2.596, 6.413, 5.904], [6.53, 0.167, 12.174], [10.462, 9.365, 5.502], [8.196, 9.84, 10.222], [6.982, 0.121, 6.917], [8.445, 5.468, 11.8], [4.402, 5.489, 10.659], [2.14, 1.703, 5.792], [8.452, 1.66, 11.318], [8.066, 6.949, 11.134], [4.805, 9.402, 8.718], [7.857, 9.764, 5.848], [9.094, 3.328, 9.296], [3.456, 6.22, 13.03], [8.753, 5.523, 7.72], [1.642, 5.239, 5.306], [3.946, 2.074, 13.218], [5.622, 3.816, 6.042], [9.032, 7.354, 5.885], [8.516, 5.862, 6.156], [8.053, 0.103, 11.689], [4.952, 2.414, 6.39], [9.644, 2.194, 10.371], [9.152, 8.893, 6.314], [4.192, 6.049, 5.885], [2.104, 0.169, 5.24], [2.278, 7.878, 5.199], [9.487, 4.816, 5.295], [2.755, 2.156, 9.856], [1.446, 7.944, 13.711], [5.515, 5.344, 6.557], [2.284, 7.912, 8.282], [5.08, 9.577, 10.31], [2.138, 6.531, 7.459], [2.01, 1.713, 7.428], [8.971, 10.39, 8.905], [1.838, 6.491, 13.242], [0.454, 6.659, 10.34], [7.196, 4.458, 12.149], [3.814, 0.082, 8.308], [1.738, 9.137, 7.385], [0.335, 5.255, 9.483], [7.592, 7.902, 12.292], [6.857, 6.652, 10.056], [4.124, 0.971, 12.05], [5.038, 10.099, 11.876], [0.465, 4.179, 5.72], [3.65, 2.209, 5.443], [4.589, 9.005, 12.935], [7.192, 10.13, 23.756], [1.944, 3.119, 23.773], [9.866, 10.1, 18.237], [1.944, 10.123, 23.761], [4.388, 6.616, 23.822], [7.61, 8.175, 19.642], [5.817, 3.119, 22.282], [9.632, 3.123, 23.819], [7.192, 3.126, 23.75], [0.572, 10.124, 22.29], [9.633, 6.626, 23.813], [8.409, 6.527, 14.48], [3.06, 0.02, 19.289], [6.142, 6.449, 20.099], [5.919, 10.151, 20.205], [7.373, 4.721, 19.716], [1.814, 4.711, 19.646], [1.944, 6.626, 23.772], [4.388, 3.114, 23.817], [0.574, 3.125, 22.299], [1.756, 1.565, 19.588], [2.27, 3.398, 16.23], [9.957, 4.874, 22.004], [1.194, 8.574, 15.726], [1.98, 8.371, 21.81], [3.743, 8.081, 18.922], [1.178, 6.711, 20.1], [0.498, 4.888, 18.05], [7.228, 8.373, 21.805], [1.912, 5.47, 16.516], [9.955, 8.375, 21.998], [7.185, 5.397, 17.778], [1.983, 4.876, 21.817], [8.486, 8.374, 23.387], [3.236, 1.366, 23.395], [7.078, 1.348, 19.632], [0.328, 6.767, 16.376], [7.23, 4.881, 21.801], [4.773, 9.856, 18.452], [4.387, 10.116, 23.82], [8.774, 6.224, 19.674], [9.633, 10.124, 23.813], [8.483, 1.374, 23.384], [7.227, 1.374, 21.798], [1.32, 5.286, 14.214], [8.372, 2.968, 18.918], [9.956, 1.377, 22.0], [4.7, 1.367, 21.998], [8.415, 10.175, 19.644], [6.132, 3.125, 20.191], [4.706, 4.87, 22.007], [3.236, 8.366, 23.395], [6.278, 8.389, 18.228], [9.388, 6.142, 17.684], [8.484, 4.874, 23.387], [1.956, 8.539, 19.605], [5.818, 10.12, 22.287], [0.59, 3.171, 20.254], [9.02, 8.158, 18.096], [5.916, 1.058, 18.044], [1.98, 1.378, 21.81], [4.704, 8.368, 22.004], [8.568, 0.632, 17.019], [7.194, 6.625, 23.766], [3.06, 5.494, 18.13], [0.574, 6.624, 22.295], [5.823, 6.62, 22.292], [3.239, 4.867, 23.4], [9.066, 2.588, 17.034], [4.662, 9.817, 16.416], [10.284, 2.511, 15.16], [5.388, 6.324, 15.878], [0.41, 1.461, 17.95], [2.021, 3.772, 10.821], [5.048, 6.527, 18.065], [6.896, 4.871, 15.512], [0.607, 10.125, 20.098], [8.369, 8.468, 14.099], [2.356, 2.057, 13.677], [7.28, 2.78, 16.164], [2.804, 7.27, 15.92], [6.891, 9.166, 14.913], [4.966, 2.002, 14.423], [9.763, 8.939, 15.237], [8.94, 9.982, 12.882], [9.514, 7.335, 10.49], [2.948, 3.074, 19.34], [4.701, 8.193, 14.935], [1.71, 0.094, 15.676], [1.058, 8.937, 17.797], [9.688, 4.648, 14.077], [9.112, 4.627, 16.191], [6.329, 0.813, 15.871], [1.534, 1.926, 15.376]]}, "structure_after_r2SCAN": {"cell_angstrom": [10.5, 10.5, 29.0], "elements": "Si O O Si O O O O O O O O O O Si O O O O Si O Si O Si O O O Si O O Si O Si Si O O O O O Si O O Si Si Si Si Si O O O O O O Si Si O O O Si Si Si Si O O O O O O Si Si O O O O Hf O O Hf Hf O O Hf O O O O O Hf Hf O O Hf Hf O O Hf O O O O O Hf O O O Hf Hf Hf O O Hf O O O Hf O O O O O O O O Hf O Hf Hf Hf Hf O O O O O O O O Hf Hf Hf Hf O O O O Y Y Y O Nb O O O O O O O O O Y O O Y O Y Nb", "tags": "1001111100110100100000001010110110011001000101000001100100111100111110012212212222211111122211212111212122211212122211221122112121112212122211111111111111111111111111", "positions_angstrom": [[5.854, 5.502, 9.73], [6.033, 1.217, 6.214], [3.886, 8.082, 8.53], [4.425, 5.302, 12.154], [-0.082, 2.942, 11.438], [1.267, 5.916, 11.555], [10.073, 0.908, 9.527], [6.494, 4.182, 10.515], [4.447, 2.524, 7.941], [1.002, 2.716, 5.178], [5.924, 5.37, 12.758], [7.652, 3.589, 13.186], [8.086, 0.843, 7.9], [1.472, 7.722, 9.651], [3.244, 1.565, 8.471], [6.092, 9.52, 7.746], [3.924, 3.741, 12.248], [9.304, 9.105, 7.949], [6.905, 5.936, 5.943], [1.547, 9.244, 5.781], [5.449, 5.414, 8.193], [9.769, 4.477, 8.41], [0.288, 3.91, 7.31], [2.596, 6.413, 5.904], [6.51, 0.049, 12.269], [10.462, 9.365, 5.502], [8.151, 9.783, 10.197], [6.982, 0.121, 6.917], [8.426, 5.459, 11.7], [4.455, 5.712, 10.58], [2.14, 1.703, 5.792], [8.227, 1.612, 11.209], [8.107, 6.974, 11.058], [4.805, 9.402, 8.718], [7.857, 9.764, 5.848], [9.036, 3.327, 9.252], [3.432, 6.305, 12.928], [8.753, 5.523, 7.72], [1.642, 5.239, 5.306], [3.938, 2.171, 12.979], [5.622, 3.816, 6.042], [9.032, 7.354, 5.885], [8.516, 5.862, 6.156], [7.999, 0.042, 11.666], [4.952, 2.414, 6.39], [9.469, 2.2, 10.371], [9.152, 8.893, 6.314], [4.192, 6.049, 5.885], [2.104, 0.169, 5.24], [2.278, 7.878, 5.199], [9.487, 4.816, 5.295], [2.679, 2.153, 9.839], [1.066, 7.775, 13.387], [5.515, 5.344, 6.557], [2.284, 7.912, 8.282], [5.157, 9.579, 10.272], [2.138, 6.531, 7.459], [2.01, 1.713, 7.428], [8.95, 10.379, 8.915], [1.785, 6.403, 13.087], [0.493, 6.617, 10.28], [7.135, 4.486, 11.991], [3.814, 0.082, 8.308], [1.738, 9.137, 7.385], [0.3, 5.246, 9.433], [7.583, 7.914, 12.197], [6.944, 6.693, 9.939], [4.248, 1.083, 11.834], [5.014, 10.121, 11.806], [0.465, 4.179, 5.72], [3.65, 2.209, 5.443], [4.379, 9.072, 12.798], [6.932, 9.912, 23.264], [1.684, 2.901, 23.282], [9.619, 9.838, 17.683], [1.684, 9.905, 23.27], [4.127, 6.398, 23.331], [7.353, 8.008, 19.172], [5.556, 2.901, 21.79], [9.371, 2.905, 23.328], [6.931, 2.908, 23.258], [0.311, 9.906, 21.798], [9.373, 6.408, 23.322], [8.441, 6.539, 14.324], [2.84, -0.203, 18.891], [5.948, 6.26, 19.642], [5.738, 9.892, 19.718], [7.198, 4.5, 19.262], [1.584, 4.463, 19.187], [1.684, 6.408, 23.28], [4.127, 2.896, 23.326], [0.313, 2.907, 21.807], [1.505, 1.326, 19.111], [2.139, 3.176, 15.82], [9.696, 4.656, 21.512], [1.126, 8.474, 15.391], [1.72, 8.153, 21.318], [3.514, 7.867, 18.448], [0.933, 6.494, 19.59], [0.314, 4.619, 17.558], [6.968, 8.155, 21.313], [1.758, 5.277, 16.121], [9.694, 8.157, 21.506], [6.997, 5.2, 17.351], [1.723, 4.658, 21.325], [8.226, 8.156, 22.895], [2.976, 1.148, 22.903], [6.891, 1.144, 19.146], [0.212, 6.597, 15.995], [6.97, 4.663, 21.309], [4.535, 9.649, 18.026], [4.127, 9.898, 23.328], [8.605, 5.978, 19.22], [9.373, 9.906, 23.321], [8.223, 1.156, 22.892], [6.967, 1.156, 21.306], [1.311, 5.073, 13.91], [8.201, 2.762, 18.493], [9.695, 1.159, 21.508], [4.44, 1.149, 21.507], [8.209, 9.963, 19.14], [5.928, 2.915, 19.698], [4.445, 4.652, 21.516], [2.976, 8.148, 22.904], [6.048, 8.177, 17.73], [9.212, 5.946, 17.249], [8.223, 4.656, 22.895], [1.745, 8.33, 19.178], [5.557, 9.902, 21.796], [0.337, 2.938, 19.756], [8.789, 7.93, 17.656], [5.648, 0.878, 17.635], [1.72, 1.161, 21.318], [4.443, 8.15, 21.513], [8.282, 0.486, 16.644], [6.933, 6.407, 23.274], [2.872, 5.274, 17.731], [0.314, 6.406, 21.804], [5.562, 6.402, 21.801], [2.979, 4.649, 22.908], [8.948, 2.394, 16.638], [4.419, 9.656, 16.002], [10.151, 2.373, 14.712], [5.15, 6.038, 15.519], [0.198, 1.232, 17.413], [1.873, 3.516, 11.119], [4.843, 6.287, 17.686], [6.665, 4.568, 15.197], [0.357, 9.908, 19.606], [8.363, 8.43, 14.023], [2.273, 2.146, 13.143], [7.124, 2.574, 15.826], [2.648, 7.092, 15.443], [6.801, 8.998, 14.74], [4.807, 2.111, 14.284], [9.668, 9.023, 15.276], [8.961, 9.983, 12.825], [9.586, 7.342, 10.503], [2.707, 2.827, 18.873], [4.651, 7.988, 14.649], [1.678, -0.01, 15.145], [0.918, 8.773, 17.37], [9.59, 4.573, 13.769], [8.916, 4.418, 15.797], [6.136, 0.664, 15.526], [1.394, 1.799, 14.882]]}, "run_times": ["melt and quench of 2 cells with the learned potential PET-MAD, 64 runs (166 atoms): 2,129 to 5,341 s each on 4 vCPUs (AMD EPYC, Intel Xeon).", "r²SCAN relaxation, 128 runs (166 atoms): 112 to 781 s each on 16 vCPUs (AMD EPYC, Intel Xeon).", "HSE06 single point, 4 runs (166 atoms): 390 to 720 s each on 16 vCPUs (AMD EPYC, Intel Xeon)."]}